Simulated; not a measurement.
{"formula": "C22H22CuN8O4", "space_group": "P-1", "property": "relaxed structure and formation energy", "method": {"name": "r²SCAN+rVV10", "program": "dft", "known_error": "On molecular and organic crystals with hydrogen in our tests, none with a Hubbard U, it put 14 formation energies 0.1 eV per atom below their measured enthalpies, and made volumes 5% too small, on average. Its competing phases and elements may have used any of our builds. Put on one zero, their energies agreed within 0.13 meV per atom in nine of ten, but about one magnetic run in fifty ended in another state."}, "notes": ["The hull is built from a list of measured and predicted phases of these elements, in the same method. Most of those were relaxed by a learned potential and then loosely by DFT, which in a few left the potential's cell as it was.", "In our tests the cohesive energies of 22 transition metals missed by 0.4 eV per atom on average, and a compound carries its elements' errors in proportion.", "The formation energy leaves out zero-point energy, which matters with so much hydrogen, and in our tests those of compounds rich in N–H bonds lay 0.06 to 0.19 eV per atom below their measured enthalpies.", "The cohesive energy is relative to free atoms, and not to free molecules.", "An organic compound can lie far above the hull and still keep, since its bonds change only over high barriers.", "The groups are judged by their atoms' distances, and leave out bonds to metals.", "A label such as C1 counts that element's sites, in the structure's order.", "The formation energy is relative to fcc Cu, graphite, O₂ molecules, N₂ molecules and H₂ molecules.", "Our list of phases has no other structure of this formula, so none was compared.", "Without a U, the gap in r²SCAN+rVV10 of a compound with moments on an open d shell can be several times too narrow.", "r²SCAN+rVV10 can choose the wrong magnetic order, or give one to a crystal that really has none."], "caution": "Some of these results are doubtful; see the notes after them.", "values": {"formation_energy_eV_per_atom": -0.126, "energy_above_hull_meV_per_atom": 243, "cohesive_energy_eV_per_atom": 4.95, "band_gap_eV": 1.9, "gap_is_direct": false, "least_direct_gap_eV": 2.14, "density_g_per_cm3": 1.6, "volume_Å3_per_atom": 9.6, "magnetic_order": "ferromagnetic", "kind_of_order_is_decided_in_this_method": false, "net_moment_μB_per_formula_unit": 1.0, "covalent_groups_of_non_metals_per_formula_unit": {"C11H11N4O2": 2}, "dimensions_of_bonding": 0, "is_polar": false, "nearest_neighbours_Å": {"N–H": 1.02, "C–H": 1.08, "C–N": 1.3, "C–O": 1.35, "C–C": 1.38, "Cu–N": 1.94}, "neighbours": {"Cu": "4 N at 1.94 Å [CuN₄ square]", "C1, C4, C6 and C10": "1 H at 1.08 Å and 2 C at 1.38 to 1.40 Å (C–C–C 119 to 121°)", "C2": "1 O at 1.35 Å and 2 C at 1.40 Å", "C3": "3 H at 1.09 Å and 1 O at 1.43 Å", "C5": "2 N at 1.31 and 1.35 Å (125° apart) and 1 C at 1.50 Å", "C7": "3 C (2 at 1.40 and 1 at 1.44 Å)", "C8": "3 H at 1.09 Å and 1 C at 1.50 Å", "C9": "2 N at 1.32 and 1.33 Å and 1 O at 1.37 Å", "C11": "1 N at 1.30 Å, 1 O at 1.36 Å and 1 C at 1.44 Å", "O1 and O2": "2 C at 1.35 to 1.43 Å (104 to 117° apart)", "N1": "1 H at 1.02 Å, 1 C at 1.31 Å and 1 Cu at 1.94 Å (C–N–Cu 131°)", "N2": "1 C at 1.33 Å, 1 N at 1.38 Å (C–N–N 109°) and 1 Cu at 1.94 Å", "N3": "1 C at 1.30 Å and 1 N at 1.38 Å (C–N–N 106°)", "N4": "2 C at 1.32 and 1.35 Å (119° apart)", "H1, H2, H4, H5, H6, H7, H8, H9, H10 and H11": "1 C at 1.08 to 1.09 Å", "H3": "1 N at 1.02 Å, facing 1 N at 2.32 Å (N–H···N 119°)"}, "lowest_mixture_of_other_formulas": [{"formula": "NH4CH2O2N", "space_group": "Ibam", "share_of_atoms": 0.386, "formation_energy_eV_per_atom": -0.731, "structure_is_from": "the Materials Project"}, {"formula": "C", "share_of_atoms": 0.342}, {"formula": "NH3", "space_group": "P2_13", "share_of_atoms": 0.21, "formation_energy_eV_per_atom": -0.365, "structure_is_from": "the Materials Project"}, {"formula": "C3H6N6", "space_group": "P2_1/c", "share_of_atoms": 0.044, "formation_energy_eV_per_atom": -0.23}, {"formula": "Cu", "share_of_atoms": 0.018}], "energy_above_that_mixture_meV_per_atom": 243}, "structure": {"cell": {"a": 4.876, "b": 10.882, "c": 11.55, "alpha": 113.38, "beta": 102.51, "gamma": 89.67}, "sites": [["Cu", "1a", 0, 0, 0], ["C", "2i", 0.0595, 0.3452, 0.805], ["C", "2i", 0.1109, 0.2706, 0.6829], ["C", "2i", 0.1916, 0.9158, 0.3486], ["C", "2i", 0.192, 0.4737, 0.8769], ["C", "2i", 0.3042, 0.9205, 0.7886], ["C", "2i", 0.2922, 0.3271, 0.6342], ["C", "2i", 0.3765, 0.5297, 0.8303], ["C", "2i", 0.3605, 0.8176, 0.6657], ["C", "2i", 0.4075, 0.1395, 0.936], ["C", "2i", 0.425, 0.4546, 0.7072], ["C", "2i", 0.4851, 0.3372, 0.0921], ["O", "2i", -0.0027, 0.1443, 0.6055], ["O", "2i", 0.4289, 0.7418, 0.0168], ["N", "2i", 0.1261, 0.8907, 0.8457], ["N", "2i", 0.2323, 0.1504, 0.0123], ["N", "2i", 0.2829, 0.2769, 0.1121], ["N", "2i", 0.449, 0.0411, 0.831], ["H", "2i", 0.0813, 0.6965, 0.1564], ["H", "2i", 0.0887, 0.9205, 0.257], ["H", "2i", 0.041, 0.7938, 0.8017], ["H", "2i", 0.1562, 0.5323, 0.9719], ["H", "2i", 0.2524, 1.0167, 0.4235], ["H", "2i", 0.2669, 0.7176, 0.6428], ["H", "2i", 0.3771, 0.86, 0.3355], ["H", "2i", 0.2742, 0.8472, 0.5859], ["H", "2i", 0.3276, 0.2678, 0.539], ["H", "2i", 0.4119, 0.1845, 0.3241], ["H", "2i", 0.4312, 0.5028, 0.3295]], "relaxed_in": "r²SCAN+rVV10", "before_relaxation": {"source": "a measured one from the Crystallography Open Database", "space_group": "P-1", "cell": {"a": 4.902, "b": 11.208, "c": 11.574, "alpha": 111.5, "beta": 99.27, "gamma": 91.56}, "sites": [["Cu", "1a", 0, 0, 0], ["C", "2i", 0.0821, 0.3551, 0.8025], ["C", "2i", 0.1481, 0.2904, 0.6842], ["C", "2i", 0.1494, 0.8972, 0.3518], ["C", "2i", 0.205, 0.4789, 0.8741], ["C", "2i", 0.3294, 0.9372, 0.794], ["C", "2i", 0.3335, 0.3506, 0.6385], ["C", "2i", 0.3924, 0.5394, 0.8307], ["C", "2i", 0.3968, 0.8426, 0.6722], ["C", "2i", 0.4203, 0.144, 0.9406], ["C", "2i", 0.4553, 0.4735, 0.7112], ["C", "2i", 0.4788, 0.3311, 0.093], ["O", "2i", 0.0424, 0.169, 0.6053], ["O", "2i", 0.4225, 0.74, 0.0141], ["N", "2i", 0.1428, 0.9034, 0.8485], ["N", "2i", 0.2379, 0.1479, 0.0145], ["N", "2i", 0.2771, 0.2696, 0.1132], ["N", "2i", 0.4749, 0.0534, 0.837], ["H", "2i", 0.0455, 0.6849, 0.1661], ["H", "2i", 0.0601, 0.903, 0.2722], ["H", "2i", 0.0696, 0.8231, 0.8098], ["H", "2i", 0.1596, 0.5233, 0.9548], ["H", "2i", 0.205, 0.9841, 0.4154], ["H", "2i", 0.3138, 0.7562, 0.6562], ["H", "2i", 0.3138, 0.8496, 0.3384], ["H", "2i", 0.3216, 0.8686, 0.6021], ["H", "2i", 0.3761, 0.3069, 0.5571], ["H", "2i", 0.4014, 0.1581, 0.3206], ["H", "2i", 0.417, 0.4865, 0.3202]]}}, "measured": ["Measured at 120 K: a = 4.902 Å, b = 11.208 Å, c = 11.574 Å, α = 111.50°, β = 99.27° and γ = 91.56° (Djebli et al., Acta Crystallographica E, 2010; COD 2225644). The relaxed volume is 5.9% smaller. In the measured cell, the relaxed fractional coordinates put the farthest atom 0.45 Å from its measured place."], "notes_on_the_results": {"notes": ["DFT reaches this structure both by itself and after a learned potential has taken the relaxation's first steps. No distortion of lower symmetry was looked for, except any that an order of spins or orbitals brings, so the crystal may be unstable against one.", "The lowest orders that were compared lie within 1 meV per magnetic atom of each other, so in this method the crystal would order only below about 10 K, if at all, unless other pairs of spins couple more strongly.", "Its volume ends 6% smaller than in the measured structure from which it began. The calculation leaves out thermal and zero-point expansion.", "The strongest bonds, judged by their lengths, form separate CuC₂₂O₄N₈H₂₂ groups, and the shortest contact between those is H–H at 2.01 Å. Between atoms other than H it is Cu–N at 3.10 Å.", "The magnetic order is undecided, since the lowest states are too close to rank with confidence.", "The band gap runs from the top of the valence bands at the zone-boundary point k = (0, 0, 0.5) in the majority spin to the bottom of the conduction bands at the zone-boundary point k = (0, 0.5, −0.5) in the other. The least direct gap within one spin lies at the zone-boundary point k = (0.5, 0.5, −0.5). Here k is in the reciprocal axes of the conventional cell."]}, "run_times": {"relaxation_and_ground_state": ["The learned potential PET-MAD, first guess at the structure, which DFT may not use (57 atoms): 31 s on 4 vCPUs (Intel Xeon).", "r²SCAN+rVV10 single point, 14 runs: from 8 s (57 atoms, 16 k-points, light settings) to 27 s (114 atoms, 8 k-points, spin-polarised, light settings) on 16 vCPUs (AMD EPYC), summing to 3.9 min.", "r²SCAN+rVV10 relaxation, 7 runs (spin-polarised): from 15 s (57 atoms, 20 k-points, 2 steps) to 72 s (114 atoms, 48 k-points, 2 steps) on 16 vCPUs (AMD EPYC), summing to 6.1 min.", "r²SCAN+rVV10 single point with band energies, 2 runs (57 atoms, 96 k-points, spin-polarised): 71 s (bands at 51 k-points) and 72 s (bands at 80 k-points) on 16 vCPUs (AMD EPYC).", "Together these used 3.3 vCPU-hours."]}}